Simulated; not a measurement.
{"formula": "Y5Ge2B8", "space_group": "P4/mbm", "property": "relaxed structure and formation energy", "method": {"name": "r²SCAN", "program": "dft", "known_error": "On alloys and other crystals with few anions or none in our tests, it missed measured formation enthalpies by 0.05 eV per atom and volumes by 1.5% on average. Its competing phases and elements may have used any of our builds. Put on one zero, their energies agreed within 0.13 meV per atom in nine of ten, but about one magnetic run in fifty ended in another state."}, "notes": ["A learned potential took the relaxation's first steps, and DFT finished it. No distortion of lower symmetry was looked for, except any that an order of spins or orbitals brings, so the crystal may be unstable against one.", "The hull is built from a list of measured and predicted phases of these elements, in the same method. Most of those were relaxed by a learned potential and then loosely by DFT, which in a few left the potential's cell as it was.", "In our tests the cohesive energies of 22 transition metals missed by 0.4 eV per atom on average, and a compound carries its elements' errors in proportion.", "The states at the Fermi level are averaged over about 0.1 eV.", "A label such as Y1 counts that element's sites, in the structure's order.", "Our list of phases has no other structure of this formula, so none was compared."], "values": {"formation_energy_eV_per_atom": -0.78, "energy_above_hull_meV_per_atom": 0, "cohesive_energy_eV_per_atom": 5.97, "band_gap_eV": 0.0, "states_at_fermi_level_per_eV_per_atom": 0.28, "unenhanced_sommerfeld_coefficient_mJ_per_K2_per_mol_of_atoms": 0.67, "density_g_per_cm3": 5.23, "volume_Å3_per_atom": 14.32, "magnetic_order": "none", "dimensions_of_bonding": 3, "is_polar": false, "nearest_neighbours_Å": {"B–B": 1.76, "Ge–Ge": 2.45, "Y–B": 2.64}, "neighbours": {"Y1": "2 B at 2.77 Å, 4 Ge at 2.89 Å and 8 Y at 3.50 Å", "Y2": "9 B at 2.64 to 2.95 Å, 3 Ge (1 at 3.06 and 2 at 3.18 Å) and 8 Y at 3.50 to 3.76 Å", "Ge": "1 Ge at 2.45 Å and 8 Y (2 at 2.89, 2 at 3.06 and 4 at 3.18 Å)", "B1": "4 B at 1.83 Å and 5 Y (4 at 2.71 and 1 at 2.77 Å)", "B2": "3 B (2 at 1.76 and 1 at 1.88 Å) and 6 Y (4 at 2.75 and 2 at 2.95 Å)", "B3": "5 B (1 at 1.76, 2 at 1.81 and 2 at 1.83 Å) and 4 Y (2 at 2.64 and 2 at 2.72 Å)"}, "lowest_mixture_of_other_formulas": [{"formula": "YB4", "space_group": "P4/mbm", "share_of_atoms": 0.481, "formation_energy_eV_per_atom": -0.66, "structure_is_from": "the Materials Project"}, {"formula": "Y4Ge3", "space_group": "I-43d", "share_of_atoms": 0.311, "formation_energy_eV_per_atom": -1.013, "structure_is_by_analogy": true}, {"formula": "Y2B5", "space_group": "P2_1/c", "share_of_atoms": 0.207, "formation_energy_eV_per_atom": -0.668, "structure_is_by_analogy": true}], "energy_above_that_mixture_meV_per_atom": -8}, "structure": {"cell": {"a": 7.255, "c": 8.159}, "sites": [["Y", "2a", 0, 0, 0], ["Y", "8k", 0.1808, 0.6808, 0.2787], ["Ge", "4g", 0.3807, 0.8807, 0], ["B", "4e", 0, 0, 0.3394], ["B", "4h", 0.4086, 0.9086, 0.5], ["B", "8j", 0.0395, 0.1715, 0.5]], "relaxed_in": "r²SCAN", "before_relaxation": {"source": "a guess, made by putting other elements into another crystal's structure, and relaxing or resizing it with learned potentials", "space_group": "P4/mbm", "cell": {"a": 7.273, "c": 8.227}, "sites": [["Y", "2a", 0, 0, 0], ["Y", "8k", 0.1815, 0.6815, 0.2807], ["Ge", "4g", 0.3776, 0.8776, 0], ["B", "4e", 0, 0, 0.3408], ["B", "4h", 0.4093, 0.9093, 0.5], ["B", "8j", 0.039, 0.1716, 0.5]]}}, "notes_on_the_results": {"notes": ["The formation energy is relative to hcp Y (ferromagnetic in r²SCAN, unlike the real metal; the moments lower that metal by about 40 meV per Y atom), diamond Ge and α-rhombohedral B.", "The relaxed crystal is itself among the listed phases, one built by analogy with a form of Y₅Si₂B₈.", "No lower state came from starting with parallel spins."]}, "run_times": {"relaxation_and_ground_state": ["The learned potential PET-MAD, first guess at the structure, which DFT may not use (30 atoms): 15 s on 4 vCPUs (AMD EPYC).", "r²SCAN single point (30 atoms, 36 k-points, spin-polarised): 30 s on 4 vCPUs (AMD EPYC).", "r²SCAN single point, 4 runs (30 atoms): from 8 s (5×5×5 k-mesh, light settings) to 13 s (200 k-points) on 16 vCPUs (AMD EPYC), summing to 45 s.", "r²SCAN relaxation (30 atoms, 5×5×5 k-mesh, 6 steps): 16 s on 16 vCPUs (AMD EPYC).", "r²SCAN single point with band energies (30 atoms, 108 k-points, bands at 78 k-points): 23 s on 16 vCPUs (AMD EPYC).", "Together these used 25 vCPU-minutes."]}}